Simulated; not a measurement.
{"formula": "LaCu2Sb2O4Se2", "space_group": "I4/mmm", "property": "electric field gradients and quadrupole couplings", "method": {"name": "r²SCAN+rVV10", "program": "dft", "known_error": "In our tests on 74 crystals, 83 quadrupole couplings of various elements lay typically 10% from the measured ones, and within 25% four times in five, though small ones can be far off."}, "notes": ["The gradients are for atoms at rest. Vzz is the tensor's principal value of largest size. A coupling is the size of eQVzz/h, for the isotope's tabulated quadrupole moment Q (Stone, IAEA, INDC(NDS)-0833, 2021).", "Spin–orbit coupling is left out, which can move the gradients at and beside Sb. In our tests it moved some heavy elements' by next to nothing, and Bi's in Bi₂Se₃ by over half."], "caution": "Some of these results are doubtful; see the notes after them.", "structure": {"cell": {"a": 3.844, "c": 24.714}, "sites": [["La", "2a", 0, 0, 0], ["Cu", "4d", 0, 0.5, 0.25], ["Sb", "4e", 0, 0, 0.3963], ["O", "8g", 0, 0.5, 0.0629], ["Se", "4e", 0, 0, 0.1891]], "relaxed_in": "r²SCAN+rVV10", "starting_structure": "a calculated one from the Open Quantum Materials Database"}, "values": {"sites": {"La": {"Vzz_1e21_V_per_m2": -18.8, "asymmetry": 0.0, "isotope": "139La", "quadrupole_coupling_size_MHz": 93.8, "highest_NQR_line_MHz": 20.1}, "Cu": {"Vzz_1e21_V_per_m2": 2.02, "asymmetry": 0.0, "Vzz_axis": "along c", "isotope": "63Cu", "quadrupole_coupling_size_MHz": 10.7, "highest_NQR_line_MHz": 5.37}, "Sb": {"Vzz_1e21_V_per_m2": -16.9, "asymmetry": 0.0, "isotope": "121Sb", "quadrupole_coupling_size_MHz": 221, "highest_NQR_line_MHz": 66.4}, "O": {"Vzz_1e21_V_per_m2": 8.9, "asymmetry": 0.87, "isotope": "17O", "quadrupole_coupling_size_MHz": 5.51, "highest_NQR_line_MHz": 1.49}, "Se": {"Vzz_1e21_V_per_m2": -6.25, "asymmetry": 0.0}}}, "ground_state": {"method": "r²SCAN+rVV10", "program": "dft", "energy_above_hull_meV_per_atom": 40, "magnetic_order": "none"}, "notes_on_the_results": {"notes": ["By Löwdin's projections, Cu's d orbitals hold 9.73 electrons, and dxy + dx²−y² − (dxz + dyz)/2 − dz² is +0.07, with z along the axis of Vzz. These counts move charge from anions to cations, so they compare only between sites with like neighbours, and to about 0.03 electron. A positive imbalance makes Vzz more positive, but uneven p orbitals, which aren't counted, often outweigh it.", "At La, Sb, O and Se, a coarser mesh of k-points may change the gradient by up to a quarter, or by 0.04 × 10²¹ V/m² where it is small.", "Where the asymmetry is near 1, Vzz's sign and axis say little."]}, "run_times": {"this_property": ["r²SCAN+rVV10 single point with electric field gradients (11 atoms, 1,152 k-points): 16 s on 16 vCPUs (AMD EPYC).", "r²SCAN+rVV10 single point with electric field gradients (11 atoms, 484 k-points): 23 s on 4 vCPUs (AMD EPYC).", "r²SCAN+rVV10 single point (11 atoms, 484 k-points): 31 s on 4 vCPUs (AMD EPYC).", "Together these used 7.9 vCPU-minutes."]}}